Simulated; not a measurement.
{"formula": "UBi", "space_group": "R-3m", "property": "Bader charges", "method": {"name": "r²SCAN+rVV10, with Bader's analysis of the density", "program": "our DFT code", "known_error": "In our tests on over 100 crystals, our DFT code's and VASP's mean charges of an element differed by 0.01 e in the median, and by about 0.3 e at most, in perchlorates, where our DFT code's match a calculation with all the electrons."}, "notes": ["A Bader charge is not an oxidation state: in a salt it's usually smaller, and in an alloy it also counts how the atoms share the space.", "Our own script averages the atoms' charges, and gives any maximum of the density on a bond between two like atoms of a non-metal or metalloid to those atoms.", "Electrons between the atoms, as in an electride, count as an atom's unless the density has a maximum there.", "The values leave out spin–orbit coupling.", "The remaining notes are on the crystal's structure and ground state.", "A partly filled 5f shell has several states in r²SCAN, and a calculation can end in one that is up to 0.1 eV per atom above the lowest, with another gap and another ranking of the magnetic orders. In our tests, r²SCAN's volumes for metals with moments on uranium ran from 4% too small to 7% too large. An order of the 5f electrons can distort a crystal far more here than it really does: in our tests it strained a cubic one by 3.5%.", "DFT can miss strong correlation in the 5f bands of uranium, so the real states at the Fermi level may be quite different.", "r²SCAN+rVV10 can give a metal moments that are too large, or that the real one lacks, and can choose the wrong order."], "caution": "The crystal's structure or ground state is in some doubt; see the notes after the results.", "values": {"mean_charges_e": {"U": 1.46, "Bi": -1.46}, "mean_basin_volumes_Å3": {"U": 25.6, "Bi": 40.5}}, "structure": {"cell": {"a": 4.443, "c": 11.601}, "sites": [["U", "3a", 0, 0, 0], ["Bi", "3b", 0, 0, 0.5]], "relaxed_in": "r²SCAN+rVV10", "starting_structure": "a measured one from the Crystallography Open Database"}, "ground_state": {"method": "r²SCAN+rVV10", "program": "our DFT code", "energy_above_hull_meV_per_atom": 0, "magnetic_order": "ferromagnetic", "kind_of_order_is_decided_in_this_method": false}, "notes_on_the_results": {"notes": ["The remaining notes are on the crystal's structure and ground state.", "The crystal's relaxation began in space group Fm-3m with 2 atoms in the primitive cell, and didn't keep that symmetry.", "The ground state's moments on uranium are the spins alone, without the orbital moments that spin–orbit coupling brings. The real moments on uranium, and their order, may be quite different, and in many such metals they vanish.", "The magnetic order is undecided, since an order that lay near or below parallel spins in rougher runs has no final run on this structure.", "Spin–orbit coupling takes the ground state's density of states at the Fermi level from 0.19 to 0.24 per eV per atom."]}, "run_times": {"this_property": ["Our DFT code, r²SCAN+rVV10 single point with Bader charges (4 atoms, 1,728 k-points, spin-polarised): 48 s on 16 vCPUs (AMD EPYC)."]}}